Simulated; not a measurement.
{"formula": "V2Ru3Ge2", "space_group": "R3m", "property": "relaxed structure and formation energy", "method": {"name": "r²SCAN", "program": "dft", "known_error": "On alloys and other crystals with few anions or none in our tests, it missed measured formation enthalpies by 0.05 eV per atom and volumes by 1.5% on average. Its competing phases and elements may have used one too. Put on one zero, their energies agreed within 0.13 meV per atom in nine of ten, but about one magnetic run in fifty ended in another state."}, "notes": ["A learned potential took the relaxation's first steps, and DFT finished it. No distortion of lower symmetry was looked for, except any that an order of spins or orbitals brings, so the crystal may be unstable against one.", "The hull is built from a list of measured and predicted phases of these elements, in the same method. Most of those were relaxed by a learned potential and then loosely by DFT, which in a few left the potential's cell as it was.", "In our tests the cohesive energies of 22 transition metals missed by 0.4 eV per atom on average, and a compound carries its elements' errors in proportion.", "A label such as V1 counts that element's sites, in the structure's order.", "The formation energy is relative to bcc V, hcp Ru and diamond Ge.", "Our list of phases has no other structure of this formula, so none was compared.", "In an intermetallic compound, boride, carbide or silicide of a transition metal, the gap in r²SCAN can be too wide as well as too narrow."], "caution": "Some of these results are doubtful; see the notes after them.", "values": {"formation_energy_eV_per_atom": -0.408, "energy_above_hull_meV_per_atom": 12, "cohesive_energy_eV_per_atom": 5.55, "band_gap_eV": 0.06, "gap_is_direct": false, "least_direct_gap_eV": 0.74, "density_g_per_cm3": 9.03, "volume_Å3_per_atom": 14.46, "magnetic_order": "none", "dimensions_of_bonding": 3, "is_polar": true, "nearest_neighbours_Å": {"V–Ru": 2.44, "Ru–Ge": 2.46}, "neighbours": {"V1": "5 Ru (1 at 2.44, 3 at 2.60 and 1 at 2.63 Å) and 6 Ge (3 at 2.83 and 3 at 2.89 Å)", "V2": "7 Ru (3 at 2.51, 3 at 2.59 and 1 at 2.60 Å) and 3 Ge at 2.93 Å", "Ru1": "4 V (1 at 2.44 and 3 at 2.51 Å), 4 Ge (3 at 2.59 and 1 at 2.69 Å) and 3 Ru at 2.93 Å", "Ru2": "4 Ge (1 at 2.46 and 3 at 2.48 Å), 4 V at 2.60 Å and 3 Ru at 2.91 Å", "Ru3": "4 V (3 at 2.59 and 1 at 2.63 Å), 4 Ge (3 at 2.61 and 1 at 2.63 Å) and 6 Ru (3 at 2.91 and 3 at 2.93 Å)", "Ge1": "7 Ru (3 at 2.48, 3 at 2.61 and 1 at 2.69 Å) and 3 V at 2.89 Å", "Ge2": "5 Ru (1 at 2.46, 3 at 2.59 and 1 at 2.63 Å) and 6 V (3 at 2.83 and 3 at 2.93 Å)"}, "shortest_distances_of_other_pairs_Å": {"Ge–Ge": 3.91, "V–V": 3.97}, "lowest_mixture_of_other_formulas": [{"formula": "Ru2VGe", "space_group": "Fm-3m", "share_of_atoms": 0.735, "formation_energy_eV_per_atom": -0.42, "structure_is_from": "the Materials Project"}, {"formula": "V5RuGe2", "space_group": "P-4m2", "share_of_atoms": 0.163, "formation_energy_eV_per_atom": -0.476, "structure_is_by_analogy": true}, {"formula": "Ru2Ge3", "space_group": "Pbcn", "share_of_atoms": 0.102, "formation_energy_eV_per_atom": -0.326, "structure_is_from": "the Materials Project"}], "energy_above_that_mixture_meV_per_atom": 12}, "structure": {"cell": {"a": 4.164, "c": 20.219}, "sites": [["V", "3a", 0, 0, 0], ["V", "3a", 0, 0, 0.4894], ["Ru", "3a", 0, 0, 0.1208], ["Ru", "3a", 0, 0, 0.6182], ["Ru", "3a", 0, 0, 0.87], ["Ge", "3a", 0, 0, 0.2539], ["Ge", "3a", 0, 0, 0.7401]], "relaxed_in": "r²SCAN", "before_relaxation": {"source": "a calculated one from the Open Quantum Materials Database", "space_group": "R3m", "cell": {"a": 4.191, "c": 20.376}, "sites": [["V", "3a", 0, 0, 0], ["V", "3a", 0, 0, 0.4888], ["Ru", "3a", 0, 0, 0.1202], ["Ru", "3a", 0, 0, 0.6175], ["Ru", "3a", 0, 0, 0.8694], ["Ge", "3a", 0, 0, 0.2539], ["Ge", "3a", 0, 0, 0.7393]]}}, "notes_on_the_results": {"notes": ["With a gap as narrow as this crystal's, r²SCAN can put the wrong valley lowest, as it does in Ge.", "No lower state came from starting with parallel spins.", "The band gap is indirect, from Γ to the zone-boundary point k = (0, 0.5, 1). The least direct gap lies at the zone-boundary point k = (0, 0.5, 1). Here k is in the reciprocal axes of the conventional cell."]}, "run_times": {"relaxation_and_ground_state": ["The learned potential PET-OMat, first guess at the structure, which DFT may not use (7 atoms): 10 s on 4 vCPUs (Intel Xeon).", "r²SCAN single point, 5 runs (7 atoms): from 10 s (108 k-points, spin-polarised) to 21 s (864 k-points) on 4 vCPUs (AMD EPYC), summing to 73 s.", "r²SCAN relaxation (7 atoms, 392 k-points, 7 steps): 21 s on 4 vCPUs (AMD EPYC).", "r²SCAN single point with band energies, 2 runs (7 atoms, 500 k-points): 13 s (bands at 8 k-points) and 30 s (bands at 213 k-points) on 4 vCPUs (AMD EPYC).", "Together these used 9.8 vCPU-minutes."]}}